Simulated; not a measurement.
{"formula": "NiPtTeO6", "space_group": "P4_2nm", "property": "effective masses", "method": {"name": "r²SCAN+U without spin–orbit coupling or phonons, as the bare bands' conductivity masses, averaged over each edge's carriers at 300 K", "program": "The DFT code and BoltzTraP2 26.3.1"}, "notes": ["A carrier's mass is the harmonic mean over directions.", "The distance to the next band is the least at one k-point, among the states within 0.1 eV of the edge.", "The masses are averaged over magnetic domains.", "Spin–orbit coupling on its heavy atoms can change the masses markedly.", "The moments are held in their order, which a real crystal may have lost at 300 K. Another order, even of nearly the same energy, can halve or double a heavy mass.", "These masses can depend strongly on the U, and with the same U two codes differed by a quarter in one of our tests. Real carriers in such a crystal may hop as small polarons, which are left out.", "The remaining notes are on the crystal's structure and ground state.", "In our tests on oxides of divalent Mn or Ni, the gap in r²SCAN with a U was mostly too narrow, by up to 1.8 eV.", "r²SCAN+U can choose the wrong magnetic order, or give one to a crystal that really has none."], "caution": "Some of these results are doubtful; see the notes after them.", "structure": {"cell": {"a": 4.589, "c": 9.258}, "sites": [["Ni", "2a", 0, 0, 0], ["Pt", "2a", 0, 0, 0.3331], ["Te", "2a", 0, 0, 0.6684], ["O", "4c", 0.1898, 0.1898, 0.5045], ["O", "4c", 0.192, 0.192, 0.8293], ["O", "4c", 0.1992, 0.1992, 0.1665]], "relaxed_in": "r²SCAN+U (U = 2.4 eV on Ni)", "starting_structure": "a calculated one from the Alexandria database"}, "values": {"electron_mass_mₑ": 0.61, "electron_masses_by_direction_mₑ": {"in the ab plane": 0.52, "along c": 0.92}, "electron_density_of_states_mass_mₑ": 0.59, "effective_density_of_conduction_states_at_300_K_per_cm3": 1.2e+19, "distance_to_the_next_conduction_band_of_its_spin_eV": 0.36, "hole_mass_mₑ": 6.5, "hole_masses_by_direction_mₑ": {"in the ab plane": 7.7, "along c": 4.9}, "hole_density_of_states_mass_mₑ": 7.2, "effective_density_of_valence_states_at_300_K_per_cm3": 4.8e+20, "distance_to_the_next_valence_band_of_its_spin_eV": 0.0}, "ground_state": {"method": "r²SCAN+U", "program": "dft", "energy_above_hull_meV_per_atom": 0, "magnetic_order": "antiferromagnetic"}, "notes_on_the_results": {"notes": ["HSE06 puts a band edge in another valley, so the masses may differ from these.", "The gap of these bands, 1.02 eV, is well under HSE06's, 2.19, but HSE06 can overstate the gaps of such compounds, so either may be the nearer.", "The magnetic cell is twice as large as the crystal's primitive cell. That folds the bands, so the next band can be the same one, brought from another wavevector."], "on_the_method": {"known_error": "We have no test on magnets or on bands as narrow as its holes', whose masses depend strongly on the functional and the U, and whose real carriers often hop as small polarons."}}, "run_times": {"this_property": ["r²SCAN+U single point with band energies, 5 runs (36 atoms, 96 k-points, spin-polarised): from 90 s (bands at 53 k-points) to 6.2 min (bands at 320 k-points) on 16 vCPUs, summing to 23 min.", "BoltzTraP2, band interpolation and Boltzmann transport (36 atoms, 16 bands, 548 irreducible k-points): 7 s on 4 vCPUs (AMD EPYC).", "Together these used 6.0 vCPU-hours."]}}